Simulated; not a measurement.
{"formula": "Fr2Zn2S3", "space_group": "C2/m", "property": "spin–orbit splittings at the band edges", "method": {"name": "r²SCAN with spin–orbit coupling", "program": "dft", "known_error": "In our tests on 11 semiconductors with no atom heavier than tellurium, r²SCAN's split-off energies were typically 5% under the measured ones (in Carrier and Wei, arXiv:cond-mat/0403409), while its gaps are usually too narrow, and its spin splittings have had only one test against measurement (Sakano et al., arXiv:1205.3005)."}, "notes": ["The bands, and so the gap, were made self-consistent with spin–orbit coupling, with no atom moved.", "The crystal has an inversion, which with time reversal keeps every level twofold, so no band's spins are split.", "The remaining notes are on the crystal's structure and ground state.", "Nearly all the compounds of Fr from which the hull is built are copies of like elements' compounds, so a missing competing phase is likelier than usual.", "The gap in r²SCAN+rVV10 is typically 20 to 30% too narrow, by our tests."], "structure": {"cell": {"a": 13.196, "b": 4.03, "c": 8.765, "beta": 123.63}, "sites": [["Fr", "4i", 0.4235, 0, 0.6437], ["Zn", "4i", 0.1917, 0, 0.0622], ["S", "2a", 0, 0, 0], ["S", "4i", 0.1966, 0, 0.7893]], "relaxed_in": "r²SCAN+rVV10", "starting_structure": "a guess, made by putting other elements into a known structure and scaling its cell"}, "values": {"r²SCAN_gap_without_the_coupling_eV": 2.25, "r²SCAN_gap_with_the_coupling_eV": 2.24, "valence_top_at": "Γ", "conduction_bottom_at": "Γ", "valence_spin_splitting_meV": 0, "valence_spin_splitting_coefficient_α_eV_Å": 0, "conduction_spin_splitting_meV": 0, "conduction_spin_splitting_coefficient_α_eV_Å": 0}, "ground_state": {"method": "r²SCAN+rVV10", "program": "dft", "energy_above_hull_meV_per_atom": 53, "magnetic_order": "none"}, "notes_on_the_results": {"notes": ["Without the coupling, neither edge is a threefold level that lies clear of the other bands, so no split-off energy is given."]}, "run_times": {"this_property": ["r²SCAN single point, 2 runs (7 atoms): 9 s (48 k-points) and 19 s (200 k-points) on 4 vCPUs (Intel Xeon).", "r²SCAN single point with band energies, 2 runs (7 atoms, 48 k-points): 12 s (bands at 22 k-points) and 21 s (bands at 106 k-points) on 4 vCPUs (Intel Xeon).", "r²SCAN+SOC single point with band energies (7 atoms, 48 k-points, with a search for the band edges over many further k-points): 2.1 min on 16 vCPUs (Intel Xeon).", "Together these used 38 vCPU-minutes."]}}